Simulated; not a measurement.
{"what": "One Xe atom of 4 eV hits bare Pt(111), at 45° from the normal, as an ion from a plasma would", "aimed_at": "point 2 of an evenly scattered sequence, travelling at 36° from the x axis", "series": "Other records change one of the energy, the projectile, the angle, the aim and the surface.", "method": "Born–Oppenheimer dynamics on r²SCAN forces from plane-wave PAW DFT in VASP, at a cutoff of 400 eV, with the PAW files Pt and Xe_GW, the Γ point, Gaussian smearing of 0.2 eV and no dipole correction. Our script moved the atoms by velocity Verlet, with a varying time step. The slab was relaxed in r²SCAN, to forces of 0.02 eV/Å, and starts at rest, with no thermal or zero-point motion. The Xe arrives as a neutral atom with 4 eV far from the surface, and stands for an ion that has been neutralised on its way in. The atoms at the slab's back are on weak springs, with friction and a mass of at least 16 daltons, so that they take up the shock as a deep solid would. Atoms over 5.5 Å to the side of the first contact have a weaker friction, which takes up what would have spread sideways, unless the projectile has touched them or they're off their sites. Spin-polarised states are tried as atoms come loose, but only for H and for those with two or more unpaired electrons when free, and not always for fast ones, which can be taken out from 1 Å beyond a bond's length. If a trial's state is lower, and the atom or group that gains the moment is loose, that gets the difference back as motion, having been pulled back by too high a state. Otherwise the difference is lost. Whatever comes clear of the slab is taken out of the cell, and its energy is corrected for the rest of its way by calculating it and the slab apart. The run ends 60 fs after the last atom had 1 eV or was on its way out, or at a limit of time or steps. It goes on for up to 510 fs after the hardest collision while a halogen, or a projectile heavier than He, is driven in and most of the energy is potential, since it may then rebound. If a bond has changed, an atom other than H is over 2 Å from its place, or the slab has gained or lost an atom, it's then relaxed with its back held, which is a sudden quench.", "surface": "The slab was cut from the bulk crystal, with 5 atomic layers. The lowest 2 are held at the bulk's places. For this impact it was repeated sideways, to 2.33 times the area. The cell is Pt₁₄₀, over 187 Å², and 9.0 Å thick. Here only 28 atoms count as its back, and the rest are free.", "known_errors": "This is one trajectory, and no yield or mean. The first collision changes smoothly with the aim and the energy, but what leaves and what damage stays can change wholly with a shift of a few tenths of an Å, as a real surface's vibrations would bring. The surface is undamaged, where one under a plasma is soon disordered. The electrons stay in their ground state, so an ion's neutralisation energy and any heating of the electrons are left out. The usual cells' sizes and frictions were tested with the learned potential NEP89 and a ZBL repulsion, on 780 impacts of Ar at 25 to 75 eV on 13 surfaces, against cells of about 800 to 1,500 atoms, which for the amorphous ones were wider but no deeper. The projectile's fate was the same in 97%, and the energy that it kept differed by a mean 0.4% of the impact's. Where either cell lost an atom off its top, both lost as many in about 70%. The counts of broken bonds differed by 28% of their mean. In r²SCAN this method passed our check against measured scattering and trapping of noble gases on Pt and W, which doesn't test damage or sputtering. For Xe of 4 to 14 eV on Pt(111), the 89 of 96 trajectories that left at the measured angles lost a mean 47% of their energy, against 53% measured at 800 K (Rettner, Barker and Bethune, Phys. Rev. Lett. 67, 2183 (1991), read off a later replot). Their mean error was 11% of the loss, and 34% of its larger changes, of which 94% had the right sign. That met the mark that we had set beforehand. Of He atoms of 8, 15 and 25 eV on W(100), in a narrower cell of 64 atoms with the c(2×2) reconstruction, 0 of 32, 4 of 32, 9 of 32 weren't reflected, which a thin slab and a short run overstate, against 1%, 6%, 20% measured (van Gorkum and Kornelsen, Radiat. Eff. 52, 25 (1980)). That met the mark that we had set beforehand.", "depths": "Depths count down from the host's top, which is the highest atom of its own elements in the slab at rest, outside any loose molecule, and are negative above that. Bonds are judged by distance.", "first_atoms_near_the_line_of_flight_in_r²SCAN": [{"atom": "Pt", "depth_Å": 0.0, "off_the_line_by_Å": 0.7, "bonded_to": "9 Pt", "its_shortest_bond_Å": 2.77, "Bader_charge_e": -0.05}, {"atom": "Pt", "depth_Å": 0.0, "off_the_line_by_Å": 1.57, "bonded_to": "9 Pt", "its_shortest_bond_Å": 2.77, "Bader_charge_e": -0.05}, {"atom": "Pt", "depth_Å": 2.33, "off_the_line_by_Å": 1.2, "bonded_to": "12 Pt", "its_shortest_bond_Å": 2.77, "Bader_charge_e": 0.04}, {"atom": "Pt", "depth_Å": 2.33, "off_the_line_by_Å": 1.87, "bonded_to": "12 Pt", "its_shortest_bond_Å": 2.77, "Bader_charge_e": 0.04}], "outcome_in_r²SCAN": "The Xe is reflected, and keeps 2.32 eV (58.0% of its energy). Nothing else leaves within 449 fs. No bond is left broken or new.", "the_trajectory_in_r²SCAN": {"fs": 449, "steps": 80, "the_projectile's_greatest_depth_Å": -1.94, "its_closest_approaches_Å": {"Pt": 2.34}, "what_came_clear": [{"what": "Xe", "through": "the top", "clear_after_fs": 389, "kinetic_energy_far_away_eV": 2.32, "degrees_from_the_normal": 46, "turned_by_degrees": 89, "cost_of_the_rest_of_its_way_when_taken_out_eV": 0.04}], "greatest_kinetic_energy_of_one_of_the_slab's_atoms_eV": {"Pt": {"in_the_trajectory": 0.53, "from_a_head-on_collision_of_two_free_atoms": 3.85}}, "where_the_energy_is_at_the_end_eV": {"the_motion_of_all_that_left": 2.32, "the_motion_of_all_that_stayed": 0.55, "potential_energy": 0.77, "taken_up_by_friction": 0.34, "lost_by_the_total's_error": 0.02}, "some_steps": {"columns": ["fs", "the projectile's depth, Å", "its kinetic energy, eV", "its nearest atom, Å", "the slab's kinetic energy, eV", "the potential energy, eV"], "rows": [[1.3, -4.28, 4.05, "Pt 4.47", 0.0, -0.06], [27.2, -3.83, 4.09, "Pt 3.95", 0.0, -0.1], [53.7, -3.36, 4.11, "Pt 3.47", 0.0, -0.12], [80.2, -2.9, 4.0, "Pt 3.05", 0.0, -0.01], [107.5, -2.45, 3.53, "Pt 2.74", 0.02, 0.44], [137.1, -2.08, 2.58, "Pt 2.60", 0.13, 1.27], [167.1, -1.94, 1.6, "Pt 2.34", 0.53, 1.85], [179.1, -1.98, 1.62, "Pt 2.39", 0.76, 1.6], [215.1, -2.33, 2.26, "Pt 2.84", 0.62, 1.1], [251.1, -2.79, 2.43, "Pt 3.33", 0.49, 1.03], [323.1, -3.76, 2.41, "Pt 4.20", 0.67, 0.8], [359.1, -4.23, 2.38, "Pt 4.50", 0.91, 0.57], [401.1, null, null, null, 0.88, 0.56], [443.1, null, null, null, 0.59, 0.74]]}}, "the_hardest_collision": {"about": "The step with the greatest force on the projectile, before anything had left. Its potential energy counts from the slab at rest and the projectile far away, and is a single point in each method on r²SCAN's structures. ", "fs": 167.1, "depth_Å": -1.94, "nearest_atom": "Pt", "distance_Å": 2.34, "r²SCAN_force_eV_per_Å": 5.9, "the_projectile's_kinetic_energy_eV": 1.6, "potential_energy_eV": {"r²SCAN": 1.85, "r²SCAN+rVV10": 1.52, "PBEsol": 1.31, "RPBE": 2.67}, "the_methods'_spread": "1.36 eV, which is 34% of the impact's energy"}, "starting_structure": {"about": "36 atoms at and beneath the first contact, relaxed in r²SCAN. All places are in Cartesian Å, with x and y from the aim, and z from the host's top. The line of flight crosses x = y = 0 at z = 2.00.", "cell": [[14.422, 2.776, 0.0], [-9.615, 11.102, 0.0], [0.0, 0.0, 23.0]], "atoms": ["Pt -1.58 -0.09 0.00", "Pt 0.82 -1.48 0.00", "Pt -1.58 2.68 0.00", "Pt -3.99 1.30 0.00", "Pt 0.82 -4.25 0.00", "Pt 3.23 -2.87 0.00", "Pt -3.98 -4.26 0.00", "Pt 3.22 2.68 0.00", "Pt -3.99 4.07 0.00", "Pt -1.58 -2.87 0.00", "Pt 0.82 1.30 0.00", "Pt -3.99 -1.48 0.00", "Pt 3.23 -0.09 0.00", "Pt 0.82 4.07 0.00", "Pt -1.58 -5.64 0.00", "Pt -6.39 -0.09 0.00", "Pt 0.02 -0.09 -2.33", "Pt -2.38 -1.48 -2.33", "Pt 0.02 -2.87 -2.33", "Pt -2.38 1.30 -2.33", "Pt 2.42 -1.48 -2.33", "Pt 0.02 2.69 -2.33", "Pt 2.43 1.30 -2.33", "Pt -2.38 -4.25 -2.33", "Pt -4.78 -0.09 -2.33", "Pt -4.79 -2.87 -2.33", "Pt 2.43 -4.25 -2.33", "Pt -2.38 4.07 -2.33", "Pt 0.02 -5.64 -2.33", "Pt -4.79 2.69 -2.33", "Pt -0.78 -1.48 -4.62", "Pt -0.78 1.30 -4.62", "Pt -3.18 -0.09 -4.62", "Pt 1.62 -0.09 -4.62", "Pt -3.18 -2.86 -4.62", "Pt 1.63 -2.86 -4.62"]}, "run_times": ["r²SCAN relaxation in VASP (140 atoms): 4,048 s on 32 vCPUs (AMD EPYC).", "single points of a free atom or molecule in VASP, in several spin states (r²SCAN) (1 atoms): 139 s on 16 vCPUs (AMD EPYC).", "a leg of a r²SCAN trajectory in VASP, 2 runs (141 atoms): 1,406 to 12,281 s each on 32 vCPUs (AMD EPYC, Intel Xeon).", "single points in VASP (r²SCAN, r²SCAN+rVV10, PBEsol, RPBE), 2 runs (140 to 141 atoms): 754 to 1,139 s each on 32 vCPUs (AMD EPYC, Intel Xeon).", "single points of a free atom or molecule in VASP, in several spin states (r²SCAN, r²SCAN+rVV10, PBEsol, RPBE) (1 atoms): 111 s on 16 vCPUs (AMD EPYC).", "r²SCAN single point in VASP, with Bader's charges by critic2 (140 atoms): 1,088 s on 32 vCPUs (Intel Xeon)."]}